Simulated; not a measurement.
{"formula": "BaAu4SnSb2", "space_group": "P4/mmm", "property": "relaxed structure and formation energy", "method": {"name": "r²SCAN+rVV10", "program": "dft"}, "notes": ["A learned potential took the relaxation's first steps, and DFT finished it. No distortion of lower symmetry was looked for, except any that an order of spins or orbitals brings, so the crystal may be unstable against one.", "The values with spin–orbit coupling rest on a further run, with no atom moved. All the others leave it out.", "The hull is built from a list of measured and predicted phases of these elements, in the same method. Most of those were relaxed by a learned potential and then loosely by DFT, which in a few left the potential's cell as it was.", "In our tests the cohesive energies of 22 transition metals missed by 0.4 eV per atom on average, and a compound carries its elements' errors in proportion.", "The states at the Fermi level are averaged over about 0.1 eV.", "The formation energy is relative to bcc Ba, fcc Au, grey Sn and rhombohedral Sb.", "Our list of phases has no other structure of this formula, so none was compared."], "structure": {"cell": {"a": 4.917, "c": 8.265}, "sites": [["Ba", "1a", 0, 0, 0], ["Au", "4i", 0, 0.5, 0.3264], ["Sn", "1b", 0, 0, 0.5], ["Sb", "2h", 0.5, 0.5, 0.1763]], "relaxed_in": "r²SCAN+rVV10", "before_relaxation": {"source": "a calculated one from the Alexandria database", "space_group": "P4/mmm", "cell": {"a": 5.021, "c": 8.33}, "sites": [["Ba", "1a", 0, 0, 0], ["Au", "4i", 0, 0.5, 0.3229], ["Sn", "1b", 0, 0, 0.5], ["Sb", "2h", 0.5, 0.5, 0.1778]]}}, "values": {"formation_energy_eV_per_atom": -0.382, "energy_above_hull_meV_per_atom": 69, "cohesive_energy_eV_per_atom": 3.7, "band_gap_eV": 0.0, "states_at_fermi_level_per_eV_per_atom": 0.32, "unenhanced_sommerfeld_coefficient_mJ_per_K2_per_mol_of_atoms": 0.74, "density_g_per_cm3": 10.7, "volume_Å3_per_atom": 24.97, "magnetic_order": "none", "formation_energy_with_spin_orbit_eV_per_atom": -0.375, "band_gap_with_spin_orbit_eV": 0.0, "states_at_fermi_level_with_spin_orbit_per_eV_per_atom": 0.32, "dimensions_of_bonding": 3, "is_polar": false, "nearest_neighbours_Å": {"Au–Sb": 2.75, "Au–Sn": 2.85, "Ba–Au": 3.65}, "neighbours": {"Ba": "8 Au at 3.65 Å and 8 Sb at 3.77 Å", "Au": "2 Sb at 2.75 Å, 2 Sn at 2.85 Å, 1 Au at 2.87 Å and 2 Ba at 3.65 Å [4 more Au at 3.48 Å]", "Sn": "8 Au at 2.85 Å [cube]", "Sb": "4 Au at 2.75 Å, 1 Sb at 2.91 Å and 4 Ba at 3.77 Å"}, "lowest_mixture_of_other_formulas": [{"formula": "BaAu2Sb2", "space_group": "P2_1/m", "share_of_atoms": 0.625, "formation_energy_eV_per_atom": -0.668, "structure_is_from": "the Materials Project"}, {"formula": "AuSn", "space_group": "P6_3/mmc", "share_of_atoms": 0.25, "formation_energy_eV_per_atom": -0.135, "structure_is_from": "the Materials Project"}, {"formula": "Au", "share_of_atoms": 0.125}], "energy_above_that_mixture_meV_per_atom": 69}, "notes_on_the_results": {"notes": ["No lower state came from starting with parallel spins."], "on_the_method": {"known_error": "On compounds with a large volume per atom in our tests, it missed measured formation enthalpies by 0.06 eV per atom and volumes by 1.7% on average. Its competing phases and elements may have used any of our builds. Put on one zero, their energies agreed within 0.13 meV per atom in nine of ten, but about one magnetic run in fifty ended in another state."}}, "run_times": {"relaxation_and_ground_state": ["The learned potential PET-MAD, first guess at the structure, which DFT may not use (8 atoms): 17 s on 4 vCPUs (AMD EPYC).", "r²SCAN+rVV10 single point, 5 runs (8 atoms): from 8 s (150 k-points, light settings) to 19 s (432 k-points) on 4 vCPUs (AMD EPYC), summing to 62 s.", "r²SCAN+rVV10 relaxation (8 atoms, 192 k-points, 6 steps): 10 s on 16 vCPUs (AMD EPYC).", "r²SCAN+rVV10 single point with band energies (8 atoms, 216 k-points, bands at 121 k-points): 13 s on 16 vCPUs (AMD EPYC).", "r²SCAN+rVV10 single point with density of states (8 atoms, 108 k-points, 864-point k-mesh for the density of states): 19 s on 4 vCPUs (AMD EPYC).", "r²SCAN+rVV10+SOC single point with density of states (8 atoms, 108 k-points, 864-point k-mesh for the density of states): 23 s on 16 vCPUs (AMD EPYC).", "Together these used 19 vCPU-minutes."]}}